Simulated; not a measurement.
{"formula": "Rb2Li14Pb3O14", "space_group": "Immm", "property": "point defect", "of": {"defect": "Ce on Pb's site", "site": ["Pb", "4i", 0, 0, 0.228]}, "method": {"name": "HSE06 supercell at one k-point, with the atoms held where r²SCAN left them after a search in PBEsol, and corrected for its size", "program": "VASP 6.6.1, with our DFT code for the band gap and the permittivities, and pydefect 0.10.1 for the correction", "known_error": "Levels of a 4f shell weren't checked against measurement, but in r²SCAN Eu's lay 1.1 and 2.9 eV nearer the valence band, in two crystals, than an empirical model of spectra puts them; it binds localised holes less deeply than our study in r²SCAN, by up to 2 eV in the widest gaps."}, "notes": ["VASP then ran HSE06 on three of the defect's structures and on the perfect cell, with the atoms held. Those are the states that were stable in r²SCAN or might become so, with any other spin that lay lowest in PBEsol but that neither of the two could hold, and the hybrid hasn't tested any other charge. The valence-band top is the perfect cell's highest level, moved by r²SCAN's step from its k-point to the true top, and the gap of 3.4 eV is HSE06's by our DFT code. These values leave out spin–orbit coupling, which widens the ground state's gap by 0.02 eV.", "An electron that might trap itself beside it wasn't sought.", "The remaining notes are on the crystal's structure and ground state.", "The gap in r²SCAN is typically 20 to 30% too narrow, by our tests."], "caution": "Some of these results are doubtful; see the notes after them.", "values": {"stable_charges": null, "transition_levels": null}, "structure": {"cell": {"a": 7.27, "b": 7.958, "c": 12.837}, "sites": [["Rb", "4e", 0.2671, 0, 0], ["Li", "4g", 0, 0.3421, 0], ["Li", "8l", 0, 0.3547, 0.2688], ["Li", "16o", 0.2273, 0.344, 0.1345], ["Pb", "2c", 0.5, 0.5, 0], ["Pb", "4i", 0, 0, 0.228], ["O", "4f", 0.2048, 0.5, 0], ["O", "8l", 0, 0.187, 0.3728], ["O", "8l", 0, 0.2184, 0.1289], ["O", "8m", 0.2915, 0, 0.2497]], "relaxed_in": "r²SCAN", "starting_structure": "a calculated one from the Materials Project"}, "ground_state": {"method": "r²SCAN", "program": "our DFT code", "energy_above_hull_meV_per_atom": 0, "magnetic_order": "none"}, "notes_on_the_results": {"notes": ["Charges from +2 to −2 were calculated, in a supercell of 132 atoms whose images lie 10.8 Å apart. There, at one mean-value k-point, away from Γ, VASP relaxed 18 defect structures with PBEsol, and then, with r²SCAN, the best at each charge that the defect held. A relaxation stops, often at its first step in the second functional, once it is predicted to gain under 4 meV more in the first or 8 meV in the second, and that gain is counted. One that runs out of steps may have up to 50 meV left. The size correction (after Kumagai and Oba) uses a static permittivity of 8.5 to 14.4 by axis. Of two sites it is on the one that is lowest at a charge of 0, by 0.17 eV in PBEsol. Its other charges were started only there, and on another site its levels may differ.", "Its levels in HSE06 aren't settled, since the study in r²SCAN, with self-interaction taken out, traps a hole on it, and the hybrid binds it less than that study does, and by under 0.6 eV if at all, on a structure from that study.", "Counting from the valence-band top, the study from r²SCAN's energies, in the same gap, has (+1/0) at 0.78 eV. That study's energy at a charge of +1 isn't plain r²SCAN's, whose self-interaction tends to spread a carrier. The trapped hole's energy is taken from its orbital, as calculated in the same structure without that carrier.", "These further numbers aren't settled. By HSE06's own states, at +1 and 0, (+1/0) lies 0.25 eV above the valence-band top."]}, "run_times": {"this_property": ["Our DFT code, r²SCAN single point (33 atoms, 32 k-points): 19 s on 4 vCPUs (AMD EPYC).", "Our DFT code, HSE06 single point with band energies (33 atoms, 32 k-points, bands at 2 k-points): 2.3 min on 16 vCPUs (AMD EPYC).", "Our DFT code, r²SCAN single point with band energies (33 atoms, 4×4×4 k-mesh, bands at 4 k-points): 7 s on 16 vCPUs (AMD EPYC).", "Our DFT code, r²SCAN DFPT Γ-point phonons, permittivity and Born charges with their ground state (33 atoms, 48 k-points, further k-points of its own for the field's response): 89 s on 16 vCPUs (AMD EPYC).", "pydefect, finite-size charge corrections, 23 runs: 2 to 13 s each on 4 vCPUs (AMD EPYC), summing to 99 s.", "Its runs, timed or not, include those on the perfect crystal, and the semilocal search for the defect's structures."]}}